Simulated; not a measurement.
{"formula": "CoNi4Zn3", "space_group": "P4/mmm", "property": "magnetocrystalline anisotropy and orbital moments", "method": {"name": "r²SCAN with spin–orbit coupling, in the projected form, by second variation, summed by tetrahedra", "program": "dft", "known_error": "On 20 ferromagnetic metals in our tests, given their measured structures and orders, it had the measured easy direction for 16 and the anisotropy constant within a factor of two for 10, but another order can reverse its sign. r²SCAN has no unique form for spins that can tilt. On 60 random magnets with small cells, in the DFT code but with smearing, older PAW data and coarser k-meshes, the spin–orbit part in its multicollinear form, which we trust less, differed from the projected form's by a median of 21%, and had the other sign for 6. In the projected form, second variation came within 10% of self-consistent runs for 56 of the 58 of those that had both."}, "notes": ["The anisotropy is for 0 K, and includes the dipolar energy. We haven't tested the orbital moments against measurements.", "The remaining notes are on the crystal's structure and ground state.", "r²SCAN puts the magnetic metals Cr, Fe and Co too low in energy beside many of their compounds, so one that has been made can seem unstable, most of all where that element is among its competing phases.", "r²SCAN can give a metal moments that are too large, or that the real one lacks, and can choose the wrong order."], "caution": "Some of these results are doubtful; see the notes after them.", "structure": {"cell": {"a": 2.603, "c": 13.41}, "sites": [["Co", "1a", 0, 0, 0], ["Ni", "2h", 0.5, 0.5, 0.1196], ["Ni", "2h", 0.5, 0.5, 0.3746], ["Zn", "1b", 0, 0, 0.5], ["Zn", "2g", 0, 0, 0.2488]], "relaxed_in": "r²SCAN", "starting_structure": "a calculated one from the Alexandria database"}, "values": {"anisotropy_constant_MJ_per_m3": -0.039, "anisotropy_energy_meV_per_magnetic_atom": -0.0073, "easy_plane_at_right_angles_to": "c", "direction_is_clear_of_the_k_point_error": true, "orbital_moments_μB": {"spins along c": {"Co": 0.092, "Ni1": 0.039, "Ni2": 0.003}, "spins along a": {"Co": 0.084, "Ni1": 0.036, "Ni2": 0.004}}}, "ground_state": {"method": "r²SCAN", "program": "dft", "energy_above_hull_meV_per_atom": 33, "magnetic_order": "antiferromagnetic", "kind_of_order_is_decided_in_this_method": false}, "notes_on_the_results": {"notes": ["In the calculated order, spins are parallel out to 10.04 Å, and opposed in all of the Ni1–Ni1 pairs at 10.20 Å and in none of the Co–Co pairs at 10.41 Å. An element's sites are numbered as they come in the structure. The real crystal's pattern can be another.", "Spin–orbit coupling is added to the collinear state by second variation. In r²SCAN the spin moments within atomic spheres are Co ±2.11, Ni1 ±0.57, Ni2 ±0.06 μB. The magnetic atoms are taken to be those of Co and Ni1.", "The spins lie in the plane at right angles to c. Along c they cost 0.0073 meV per magnetic atom more, so K = −0.0388 MJ/m³, to within about 0.0057 from the k-points and how they are summed.", "In meV per magnetic atom, the energy along a less that along c is made of +0.0281 from spin–orbit coupling in second variation with smearing, +0.0021 from removing the smearing and −0.0376 from the dipolar fields between the atoms (without a sample's shape). Half the change in each element's spin–orbit energy is Co +0.1060, Ni −0.0799, Zn +0.0030. That splits what two elements cause together equally between them, and would add up to the first part if second order were exact.", "Orbital moments are means over a site's atoms, projected on orthogonalised (Löwdin) atomic orbitals, in second variation, and positive where parallel to the atom's spin.", "The elements' parts nearly cancel, so second variation may be far off a self-consistent result.", "The dipolar part is summed over the spin density of the run without spin–orbit coupling. It leaves out each atom's field on itself, taking an atom to be all the points that lie nearest to it. With touching spheres as the atoms, it would be −0.0373 meV per magnetic atom, in place of −0.0376.", "In its projected form, r²SCAN sees the spin density only along the direction that is being tested, so a tilt of the spins away from that direction has no exchange field.", "The finest k-mesh has 1,568 points. The directions' energies are summed on it by tetrahedra, which have no smearing but converge more slowly with the k-mesh. The density, the spin and orbital moments and the elements' shares have a Gaussian smearing of 0.1 eV. The PAW data and the cutoff, of 561 eV, are the defaults of the DFT code.", "The remaining notes are on the crystal's structure and ground state.", "The magnetic order is undecided, since the lowest states are too close to rank with confidence."]}, "run_times": {"this_property": ["r²SCAN single point (16 atoms, 196 k-points, spin-polarised): 41 s on 8 vCPUs (Intel Xeon).", "NumPy and SciPy, dipolar sum over the spin density: 8 s on 8 vCPUs (Intel Xeon).", "r²SCAN single point with force-theorem magnetic anisotropy, continued from the converged state, 2 runs (16 atoms, 196 k-points, spin-polarised): 2.3 min and 8.9 min (1,568-point k-mesh for the non-self-consistent bands) on 8 vCPUs (Intel Xeon).", "Together these used 97 vCPU-minutes."]}}